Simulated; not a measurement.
{"material": "amorphous Al₀.₈La₀.₂O₁.₅ on Ge", "family": "amorphous insulators on silicon, germanium and other cubic channels", "design": {"channel": "Ge", "host": "Al", "guest": "La", "share": 0.2, "nitrogen": 0}, "what": "one cell of amorphous Al₀.₈La₀.₂O₁.₅", "formula": "Al37La9O69", "method": "Quenched from the melt with the learned potential PET-MAD, which also gave the vibrations, and relaxed with its cell in r²SCAN (our DFT code). The gap with vibrations is from one snapshot, so its difference from the gap at rest is noisy. A gap is at Γ. It passes over one filled level for every 20 anions, and up to as many empty ones that are spread over fewer than ten atoms. Our DFT code is version 0.2.0, and VASP is version 6.6.1, in our patched build r10. PET-MAD gives forces in two ways, as the gradient of its energy and by a quicker direct prediction, which needn't agree with it. This cell was quenched with the gradient, and the glasses in the method's own check against measurements with the direct forces. The optical permittivity is from r²SCAN in VASP.", "check_against_measurements": {"summary": "This method failed its check, against internal photoemission from one group on 12 channels and photoemission from seven groups on silicon. Between channels, a change in the insulator's conduction edge over the channel's valence edge was 0.68 eV off (root mean square), where 0.5 was allowed and predicting no change gives 0.70. A change of insulator was 0.69 eV off for electrons, against 0.64, and 0.87 for holes, against 0.92. Without silica, both were about twice as far off as predicting no change. Against internal photoemission, the conduction edges of insulators other than silica lay 0.5 eV too low on silicon, on average, and 0.5 eV too high on germanium. Barriers for holes were 0.7 eV too high on average, and Al₂O₃'s and HfO₂'s on silicon 0.9 to 2.3 eV too high. Nine of the alloy channels weren't compared, SiGe among them. The channel's gap, which the barrier for electrons subtracts, is unchecked, as are the density, the permittivity and the bonds.", "properties": {}}, "caveats": ["By our own rule, a cell is partly crystallised if its cations' strongest Bragg peak is over half a perfect crystal's. Glassy ones have 0.15 to 0.4 of it, and some lie between.", "The hybrid's gaps of these glasses can miss those of real films by about 2 eV either way. Silica's is 9.9 eV against a measured 8.9 (Afanas'ev and Stesmans, 2000)."], "quench_ps": 13.8, "partly_crystallised": false, "density_g_cm3": 3.582, "optical_permittivity_zz": 2.871, "gap_ev": {"r2scan": 4.317, "hse06": 5.396, "dielectric_dependent_pbe0": 7.072, "dielectric_dependent_pbe0_with_vibrations": 6.726}, "cations": {"Al": {"anions_around": 4.243, "median_bond_angstrom": 1.777}, "La": {"anions_around": 7.222, "median_bond_angstrom": 2.546}}, "largest_force_left_ev_angstrom": 0.044, "structure_from_learned_potential": {"lattice_angstrom": [[11.576, 0.0, 0.0], [0.0, 11.576, 0.0], [0.0, 0.0, 11.576]], "sites_fractional": [["O", 0.8059, 0.3344, 0.3389], ["O", 0.9066, 0.0778, 0.6304], ["O", 0.9272, 0.7756, 0.7907], ["O", 0.0874, 0.6685, 0.3308], ["Al", 0.019, 0.114, 0.9916], ["O", 0.8998, 0.5465, 0.7293], ["O", 0.1334, 0.2006, 0.0176], ["Al", 0.7441, 0.1795, 0.968], ["Al", 0.8096, 0.8498, 0.8435], ["Al", 0.5925, 0.9139, 0.7847], ["O", 0.1085, 0.2756, 0.2445], ["Al", 0.5249, 0.1665, 0.6718], ["Al", 0.3899, 0.0316, 0.8127], ["O", 0.3652, 0.1836, 0.7166], ["Al", 0.7713, 0.1029, 0.7026], ["O", 0.4586, 0.0848, 0.554], ["Al", 0.7482, 0.5238, 0.6598], ["Al", 0.6163, 0.7144, 0.6091], ["Al", 0.2228, 0.839, 0.6844], ["Al", 0.9571, 0.677, 0.6768], ["O", 0.8056, 0.1129, 0.3941], ["O", 0.7026, 0.0419, 0.015], ["O", 0.4425, 0.7083, 0.2593], ["O", 0.4382, 0.2452, 0.3377], ["Al", 0.2918, 0.8851, 0.4378], ["Al", 0.6291, 0.6694, 0.9283], ["O", 0.772, 0.6108, 0.956], ["O", 0.1702, 0.49, 0.1221], ["O", 0.4793, 0.3717, 0.5148], ["O", 0.8554, 0.8682, 0.9905], ["O", 0.4526, 0.8904, 0.8657], ["Al", 0.4619, 0.5023, 0.5908], ["O", 0.1353, 0.1453, 0.6523], ["La", 0.2278, 0.7162, 0.1837], ["La", 0.0406, 0.8535, 0.4587], ["O", 0.3428, 0.0723, 0.1856], ["Al", 0.3921, 0.7494, 0.8891], ["Al", 0.0406, 0.5432, 0.0679], ["O", 0.2259, 0.9043, 0.0632], ["O", 0.3311, 0.2914, 0.1249], ["O", 0.8277, 0.8665, 0.435], ["O", 0.3524, 0.4626, 0.693], ["O", 0.8288, 0.658, 0.3272], ["O", 0.2584, 0.2493, 0.5099], ["Al", 0.3585, 0.3308, 0.4293], ["La", 0.631, 0.2286, 0.4129], ["O", 0.2482, 0.0225, 0.4689], ["O", 0.2923, 0.3374, 0.883], ["O", 0.3488, 0.0923, 0.9514], ["O", 0.6702, 0.7889, 0.8425], ["La", 0.1556, 0.0677, 0.2559], ["Al", 0.2769, 0.2316, 0.9895], ["Al", 0.662, 0.3265, 0.8368], ["La", 0.817, 0.7102, 0.1282], ["O", 0.5887, 0.5674, 0.6454], ["La", 0.1583, 0.4919, 0.7974], ["O", 0.6683, 0.3054, 0.9859], ["O", 0.2562, 0.7646, 0.8174], ["O", 0.9939, 0.4695, 0.4088], ["O", 0.2088, 0.8669, 0.3126], ["Al", 0.9618, 0.5849, 0.3222], ["Al", 0.1196, 0.273, 0.5703], ["O", 0.7299, 0.4528, 0.8004], ["Al", 0.5261, 0.9534, 0.513], ["O", 0.7524, 0.9529, 0.2046], ["O", 0.7629, 0.2037, 0.8169], ["O", 0.2314, 0.7864, 0.5398], ["O", 0.9789, 0.2625, 0.5031], ["O", 0.5742, 0.1489, 0.187], ["O", 0.3737, 0.7306, 0.0397], ["O", 0.8799, 0.1681, 0.0379], ["O", 0.9988, 0.0041, 0.1019], ["O", 0.019, 0.0398, 0.3982], ["Al", 0.0393, 0.0441, 0.7083], ["Al", 0.4813, 0.7074, 0.4044], ["Al", 0.9266, 0.1217, 0.4811], ["Al", 0.6158, 0.0148, 0.139], ["O", 0.0827, 0.9026, 0.6763], ["O", 0.9346, 0.5272, 0.1769], ["Al", 0.491, 0.7641, 0.1285], ["Al", 0.8437, 0.9947, 0.0794], ["O", 0.4975, 0.9199, 0.1129], ["Al", 0.2225, 0.3753, 0.2108], ["O", 0.6224, 0.7144, 0.0777], ["Al", 0.7553, 0.9742, 0.3621], ["O", 0.5359, 0.3045, 0.7576], ["O", 0.2748, 0.4292, 0.3453], ["O", 0.5688, 0.8597, 0.637], ["Al", 0.2918, 0.1056, 0.5911], ["La", 0.0802, 0.8479, 0.9284], ["O", 0.7761, 0.4245, 0.553], ["Al", 0.8536, 0.5169, 0.8702], ["O", 0.0494, 0.6941, 0.0559], ["O", 0.9487, 0.6899, 0.5237], ["La", 0.9259, 0.3181, 0.1951], ["O", 0.121, 0.4098, 0.6304], ["O", 0.6675, 0.1607, 0.6084], ["O", 0.4962, 0.6432, 0.8665], ["O", 0.3016, 0.9737, 0.7003], ["Al", 0.43, 0.1944, 0.2003], ["O", 0.0157, 0.0434, 0.8587], ["O", 0.6141, 0.9982, 0.4009], ["O", 0.4365, 0.8513, 0.4438], ["Al", 0.356, 0.9812, 0.0654], ["Al", 0.8848, 0.3812, 0.4631], ["Al", 0.796, 0.7194, 0.4653], ["O", 0.4063, 0.6085, 0.4935], ["O", 0.7647, 0.6841, 0.6205], ["O", 0.9824, 0.477, 0.9436], ["La", 0.1769, 0.5692, 0.4987], ["O", 0.5391, 0.0596, 0.7802], ["O", 0.1094, 0.6443, 0.6842], ["O", 0.6271, 0.7157, 0.4533], ["O", 0.7476, 0.9684, 0.7692], ["Al", 0.3835, 0.3305, 0.7636]]}, "structure_after_r2scan": {"lattice_angstrom": [[11.576, 0.188, -0.237], [0.188, 11.714, 0.036], [-0.237, 0.036, 11.469]], "sites_fractional": [["O", 0.806, 0.3403, 0.3295], ["O", 0.9041, 0.0847, 0.631], ["O", 0.9284, 0.7719, 0.7922], ["O", 0.0939, 0.6646, 0.337], ["Al", 0.021, 0.1117, 0.9927], ["O", 0.903, 0.5391, 0.7366], ["O", 0.1298, 0.2046, 0.0009], ["Al", 0.7409, 0.1772, 0.9672], ["Al", 0.8138, 0.8511, 0.8442], ["Al", 0.5948, 0.9152, 0.7831], ["O", 0.0997, 0.2807, 0.2336], ["Al", 0.5209, 0.166, 0.6703], ["Al", 0.3948, 0.0338, 0.8167], ["O", 0.3648, 0.1883, 0.7125], ["Al", 0.7691, 0.1024, 0.7013], ["O", 0.4538, 0.08, 0.5549], ["Al", 0.7508, 0.5179, 0.6567], ["Al", 0.6198, 0.7134, 0.6108], ["Al", 0.2276, 0.853, 0.6849], ["Al", 0.9545, 0.6697, 0.6824], ["O", 0.7953, 0.1148, 0.3983], ["O", 0.7023, 0.0428, 0.0155], ["O", 0.4458, 0.7101, 0.2565], ["O", 0.439, 0.2427, 0.34], ["Al", 0.2885, 0.8813, 0.4398], ["Al", 0.6318, 0.6741, 0.9269], ["O", 0.7718, 0.6083, 0.9581], ["O", 0.1761, 0.4922, 0.1205], ["O", 0.4793, 0.3708, 0.515], ["O", 0.8613, 0.8726, 0.9926], ["O", 0.4587, 0.8913, 0.8626], ["Al", 0.464, 0.5029, 0.5882], ["O", 0.1341, 0.143, 0.6493], ["La", 0.233, 0.7137, 0.1847], ["La", 0.0382, 0.8497, 0.4597], ["O", 0.3387, 0.071, 0.1924], ["Al", 0.3954, 0.7548, 0.8858], ["Al", 0.0422, 0.5457, 0.0727], ["O", 0.2288, 0.904, 0.0613], ["O", 0.3246, 0.2876, 0.1253], ["O", 0.8244, 0.8687, 0.444], ["O", 0.3503, 0.464, 0.6814], ["O", 0.834, 0.666, 0.3287], ["O", 0.2553, 0.2428, 0.503], ["Al", 0.3569, 0.3253, 0.4311], ["La", 0.6338, 0.2435, 0.4135], ["O", 0.2442, 0.0186, 0.4685], ["O", 0.2944, 0.337, 0.8793], ["O", 0.3498, 0.0924, 0.9541], ["O", 0.6763, 0.7917, 0.8444], ["La", 0.1534, 0.0689, 0.2664], ["Al", 0.274, 0.2315, 0.9857], ["Al", 0.6621, 0.3283, 0.8349], ["La", 0.8203, 0.7162, 0.1286], ["O", 0.5927, 0.5664, 0.6411], ["La", 0.1377, 0.4721, 0.8069], ["O", 0.6756, 0.3091, 0.9861], ["O", 0.2578, 0.7768, 0.8157], ["O", 0.9933, 0.4742, 0.4209], ["O", 0.203, 0.8636, 0.3128], ["Al", 0.967, 0.5877, 0.3289], ["Al", 0.1187, 0.2686, 0.5649], ["O", 0.7315, 0.4493, 0.7976], ["Al", 0.5245, 0.9535, 0.5077], ["O", 0.7575, 0.9552, 0.2071], ["O", 0.7586, 0.2017, 0.8161], ["O", 0.2329, 0.7883, 0.5463], ["O", 0.9785, 0.2596, 0.4941], ["O", 0.5694, 0.1489, 0.1804], ["O", 0.3768, 0.7311, 0.0358], ["O", 0.8797, 0.1637, 0.0363], ["O", 0.0042, 0.0069, 0.108], ["O", 0.0106, 0.0357, 0.3986], ["Al", 0.0393, 0.0476, 0.7088], ["Al", 0.4831, 0.7086, 0.4039], ["Al", 0.9229, 0.1226, 0.4799], ["Al", 0.6165, 0.0154, 0.1379], ["O", 0.0829, 0.9069, 0.6767], ["O", 0.9401, 0.5352, 0.1816], ["Al", 0.4934, 0.767, 0.1272], ["Al", 0.8481, 0.9971, 0.0826], ["O", 0.4984, 0.9214, 0.1144], ["Al", 0.2177, 0.3729, 0.2098], ["O", 0.6251, 0.7186, 0.0769], ["Al", 0.7508, 0.9765, 0.3656], ["O", 0.5338, 0.3049, 0.757], ["O", 0.2698, 0.4234, 0.3475], ["O", 0.5728, 0.8594, 0.6347], ["Al", 0.2922, 0.1036, 0.5899], ["La", 0.0864, 0.8452, 0.9227], ["O", 0.7772, 0.4188, 0.5494], ["Al", 0.8498, 0.5122, 0.875], ["O", 0.0549, 0.6923, 0.0516], ["O", 0.9513, 0.6903, 0.5288], ["La", 0.9145, 0.3278, 0.1778], ["O", 0.1208, 0.3992, 0.6321], ["O", 0.6605, 0.1614, 0.6059], ["O", 0.5008, 0.6506, 0.8579], ["O", 0.3034, 0.9817, 0.7019], ["Al", 0.4261, 0.1896, 0.2028], ["O", 0.0157, 0.0409, 0.8592], ["O", 0.6078, 0.9937, 0.3947], ["O", 0.4341, 0.8498, 0.4433], ["Al", 0.3532, 0.9833, 0.0713], ["Al", 0.886, 0.3825, 0.4574], ["Al", 0.7971, 0.7221, 0.4678], ["O", 0.4086, 0.6101, 0.4881], ["O", 0.7694, 0.6766, 0.6224], ["O", 0.9761, 0.4674, 0.9574], ["La", 0.1811, 0.5646, 0.514], ["O", 0.5408, 0.0611, 0.7824], ["O", 0.1072, 0.6296, 0.6974], ["O", 0.6299, 0.7158, 0.4538], ["O", 0.7494, 0.9683, 0.766], ["Al", 0.3812, 0.3337, 0.7578]]}, "run_times": ["r²SCAN and HSE06 on the channel's crystal in our DFT code (8 atoms): 44 s on 16 vCPUs (Intel Xeon).", "melt and quench of the insulator on the channel with PET-MAD, 10 runs (244 atoms): 980 to 1,365 s each on 16 vCPUs (AMD EPYC).", "r²SCAN relaxation of the stack in our DFT code, 10 runs (244 atoms): 279 to 849 s each on 16 vCPUs (AMD EPYC, Intel Xeon).", "melt, quench and vibrations of the glass with PET-MAD, on its energy's gradient, 6 runs (115 atoms): 4,424 to 4,764 s each on 4 vCPUs (AMD EPYC).", "r²SCAN relaxation of the glass in our DFT code, 6 runs (115 atoms): 152 to 346 s each on 16 vCPUs (Intel Xeon).", "levels of the glass in our DFT code, once with HSE06 and twice with dielectric-dependent PBE0, 6 runs (115 atoms): 181 to 581 s each on 16 vCPUs (AMD EPYC, Intel Xeon)."]}